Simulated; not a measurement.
{"formula": "BaMg4Sn3", "space_group": "P4/mmm", "property": "optical response and colour of a metal", "method": {"name": "r²SCAN", "program": "dft", "known_error": "In our tests on 21 metals, its reflectance near 633 nm missed the measured one by 4 percentage points in the median, but by 19 to 28 in copper, TiN and AuAl₂, and in an earlier test by 38 in VN."}, "notes": ["The spectrum is that of independent particles, without local fields or spin–orbit coupling. The free electrons' damping isn't calculated, but taken as 0.1 eV. The transitions between bands are smeared by 0.1 eV, and their lifetimes, which would smooth peaks and dips, are left out.", "A reflectance is a flat surface's at normal incidence, and the colour is that of its mirror reflection in daylight. They and ε are means over polarisations. The film is free-standing and has that mean ε, and the sunlight is AM1.5G. The sphere is far smaller than the wavelength, and a value for a range is a mean over photon energy."], "caution": "Some of these results are doubtful; see the notes after them.", "values": {"unscreened_plasma_energy_of_free_electrons_eV": null, "polarisation_of_plasmon_and_onset": "none, as they are those of the mean ε", "lowest_plasmon_eV": null, "interband_onset_eV": null, "reflectance_percent": {"450 nm": 60, "550 nm": 54, "633 nm": 50, "650 nm": 49}, "permittivity_at_633_nm": {"ε1": 22, "ε2": 19}, "interband_ε2": {"0.5 eV": 3.7, "0.75 eV": 2.0, "1 eV": 3.8, "1.25 eV": 9.5, "1.5 eV": 13, "2 eV": 21, "3 eV": 21, "5 eV": 4.2}, "colour_CIELAB": {"L*": 79, "a*": -2, "b*": -5, "C*": 5}, "sunlight_absorbed_by_an_opaque_piece_percent": 51, "daylight_through_a_10_nm_film_percent": 15, "width_of_hyperbolic_range_eV": 0.0, "absorption_of_a_small_sphere_in_water_um2_per_um3": {"400 to 700 nm": 8.1, "700 to 1350 nm": 1.7}, "mean_interband_ε2_from_800_to_2500_nm": 6.3}, "structure": {"cell": {"a": 4.895, "c": 9.361}, "sites": [["Ba", "1a", 0, 0, 0], ["Mg", "4i", 0, 0.5, 0.3212], ["Sn", "1b", 0, 0, 0.5], ["Sn", "2h", 0.5, 0.5, 0.1541]], "relaxed_in": "r²SCAN", "starting_structure": "a calculated one from the Alexandria database"}, "ground_state": {"method": "r²SCAN", "program": "dft", "energy_above_hull_meV_per_atom": 0, "magnetic_order": "none"}, "notes_on_the_results": {"notes": ["In this method it is a semimetal, whose few free carriers depend on how the Fermi level is smeared. Their plasma energy comes out about 1.4 eV (1.5 across c and 1.1 along c), which is too rough to count as a value, and the plasmon gets none either.", "Up to 8 eV, the mean ε₂ of the transitions between bands has a local peak of 31 at 2.5 eV. It is already over 1 at 0.3 eV, the lowest energy that is looked at, so no onset is given.", "At 633 nm, depending on the polarisation, it reflects 51% across c and 48% along c, a contrast of 3 points.", "The absorption of a small sphere of it in water has no strong, clear peak between 0.5 and 5 eV, but rises to 93 μm² per μm³ by 5 eV. The sphere's plasmon needs ε₁ near −3.5 and a small ε₂.", "From 2.65 eV to 2.72 eV, ε₁ is negative for one polarisation and positive for another. But to count as hyperbolic it has to be larger in size than ε₂ in both, and no such range is 0.05 eV wide. Within that stretch it comes nearest at 2.70 eV, where ε is −1.0 + 26i across c and 2.3 + 39i along c."]}, "run_times": {"this_property": ["r²SCAN single point with independent-particle optics (8 atoms, 294 k-points, 147-point k-mesh for the optics, 114 bands, k·p interpolation between the k-points): 61 s on 4 vCPUs (AMD EPYC)."]}}